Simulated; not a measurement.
{"step": "N–H → bare N + H on a nearby anion", "site": "a dangling bond on N, backed by three Ga", "place": "1.0 Å into the Al₀.₂₅Ga₀.₇₅N from interface 2, the N face, (000-1), of Al₀.₂₅Ga₀.₇₅N under Al₂O₃", "stack": "Al₂O₃ on Al₀.₂₅Ga₀.₇₅N(0001)", "series": ["the step X–H → bare X + H on a nearby anion (X is the site's own atom), at the dangling bonds in a stack of Al₂O₃ on Al₀.₂₅Ga₀.₇₅N(0001)", "X–H → bare X + H on a nearby anion (X is the site's own atom), at the dangling bond that H166 leaves in a stack of Al₂O₃ on Al₀.₂₅Ga₀.₇₅N(0001), and in stacks of the same bonding, by the channel's share of Al"], "model": "The clean cell has 285 atoms and is 11.5 × 11.5 Å in the plane. It repeats 13 Å of Al₀.₂₅Ga₀.₇₅N and 11 Å of amorphous Al₂O₃, with no vacuum. The cell is a periodic stack of 13 Å of Al₀.₂₅Ga₀.₇₅N(0001), at GaN's r²SCAN lattice in the plane, and 11 Å of amorphous Al₂O₃, of about 3.2 g/cm³. The alloy's Al atoms lie at random, while its band edges are those of an ordered crystal. The channel's two faces have 12 N–Al, 10 Ga–O, 4 Al–O, 3 N–H and 1 Ga–H bonds. The film has just enough oxygen to close every shell. The learned potentials NEP89 and PET-MAD melted the film and cooled it over about 110 ps, with restraints that kept the faces' chosen bonds, the layers and a small dipole, and hindered its crystallising. It was chosen from several such quenches for a clean gap and a weak field in the channel, in r²SCAN, as Al₂O₃ on GaN(0001), whose elements were then changed. r²SCAN made and undid 24 defects in it, to let it settle, and relaxed its atoms and its period. A real interface has many local structures, and this is only one model. The disorder of so small a cell leaves a built-in field of about 0.6 V/nm in the film, in HSE06, which shifts its levels with depth. The Al₂O₃ has partly ordered, following the crystal, with its O in five planes, so it is no true glass, though its band edges are taken as the glass's.", "method": "Plane-wave PAW DFT in our DFT code, with waves that fade out about a cutoff of 510 eV and end at 561, the one k-point (¼, ¼, ¼) and 0.01 eV of Gaussian smearing. A model of springs sketched routes for this step, with its possible partners and the sides from which they meet. A learned potential followed those, and proposed 3 routes. The meta-GGA r²SCAN took a single point at each one's top, and relaxed the ends of each, with all atoms free in a fixed lattice. It ran a climbing-image nudged elastic band of five inner images on 1 of them. The screened hybrid HSE06 then relaxed that route's ends and band again. The values in the double range-separated hybrid HISS are single points on HSE06's structures. The values in the GGA RPBE are single points on r²SCAN's structures. The periodic images of each stage's fitted dipole are removed by this study's own model of layered dielectrics. Every functional's start, top and end were solved with a search for lower electronic states. This is one step at one site of one model, and another mechanism can be lower. The energies have no vibrations, tunnelling or temperature.", "known_errors": "Against 10 measured activation energies of H₂'s reaction with dangling bonds and of the H's loss, with zero-point terms, HSE06 was 0.35 eV off on average (16% of their size). That missed our marks, but beat predicting no change between like cases. The others' mean misses were: HISS 0.36 eV (17%), r²SCAN 0.39 eV (18%). At the Si and Ge of a channel, its barriers counted from H₂ in the gas were on average 0.33 eV too low (21%), and its energies to free an H atom 0.48 eV too high (18%). Some of the measured barriers count from H₂ dissolved in the oxide, which could move that first error by 0.1 eV (6%) either way. Those are all in Si, SiGe, SiC or SiO₂, and no other material's, passivant's or step's energy was checked. In 162 cases drawn at random, a wider search from another seed found a top over 0.1 eV lower in r²SCAN for 11, by up to 1.05 eV (65% of its barrier). In 124 cases, VASP's r²SCAN barrier on the same structures differed by 0.01 eV on average (0.9%).", "conventions": "The reaction energy is the end's less the start's. Each is this route's own local minimum, with the reactants or the products side by side, and their lowest form can lie well under it. Atoms keep their numbers in the clean stack, but for added ones and the site's own H, which follow those, and z runs across the layers. Each near atom is given in one periodic image, so a bond may cross the cell's edge. An IAO charge is an atom's charge in our DFT code's intrinsic atomic orbitals.", "bonds_in_HSE06": {"broken": ["N1–H286", "Al173–O263", "Al248–O254"], "formed": ["O254–H286"]}, "barrier_eV": {"HSE06": 1.76, "HISS": 1.8, "r²SCAN": 1.75, "RPBE": 1.76}, "reverse_barrier_eV": {"HSE06": 0.11, "HISS": 0.16, "r²SCAN": 0.08, "RPBE": 0.02}, "reaction_energy_eV": {"HSE06": 1.65, "HISS": 1.64, "r²SCAN": 1.67, "RPBE": 1.74}, "agreement_of_the_functionals": {"spread_of_the_barrier": "0.05 eV, or 3% of HSE06's barrier", "all_give_the_reaction_energy_one_sign": true}, "paths": {"HSE06": {"distance_along_it_angstrom": [0.0, 0.52, 1.1, 1.69, 2.22, 2.55, 2.82], "uncorrected_energy_eV": [0.0, 0.06, 0.36, 0.88, 1.76, 1.67, 1.65], "lengths_angstrom": {"N1–H286": [1.02, 1.02, 1.02, 1.05, 1.47, 1.8, 1.92], "Al173–O263": [2.13, 2.46, 2.67, 2.74, 2.74, 2.74, 2.71], "Al248–O254": [1.94, 1.99, 2.38, 2.77, 2.96, 2.89, 2.8], "O254–H286": [2.78, 2.73, 2.41, 1.83, 1.17, 1.03, 1.01]}}, "r²SCAN": {"distance_along_it_angstrom": [0.0, 0.41, 0.89, 1.27, 1.74, 2.16, 2.63], "uncorrected_energy_eV": [0.0, 0.04, 0.23, 0.51, 1.08, 1.75, 1.68], "lengths_angstrom": {"N1–H286": [1.02, 1.02, 1.02, 1.03, 1.09, 1.49, 1.92], "Al173–O263": [2.14, 2.39, 2.64, 2.71, 2.74, 2.74, 2.72], "Al248–O254": [1.94, 1.97, 2.2, 2.5, 2.77, 2.9, 2.77], "O254–H286": [2.76, 2.74, 2.51, 2.19, 1.7, 1.18, 1.01]}}}, "hydrogen's_vibrations_in_r²SCAN": {"moving_atoms_with_all_others_held": ["H286"], "harmonic_modes_per_cm": {"start": [933, 948, 3310], "top": ["877i", 1261, 1451], "end": [877, 1277, 2703]}, "zero_point_energy_to_add_eV": {"barrier": {"H": -0.154, "D": -0.109}, "reverse_barrier": {"H": -0.133, "D": -0.094}, "reaction_energy": {"H": -0.021, "D": -0.015}}}, "rates": {"about": "Estimates as (kT/h) exp(−barrier/kT), with any zero-point term above, and with no entropy or tunnelling. They are for atoms that already lie as at that end, so the supply of a reactant isn't in them. A barrier under 0.15 eV has none, nor has a path with no top between its ends, or an end that is held or that lies over a dip. The isotope ratio is from the harmonic partition functions of the modes above. An error of 0.1 eV is a factor of 18 at 125 °C, and of 6 at 400 °C.", "forward at 125 °C": {"log10_per_second": {"HSE06": -7.4, "HISS": -7.9, "r²SCAN": -7.3, "RPBE": -7.4}, "spread_in_decades": 0.6, "rate_over_that_with_D_for_every_moving_H": 4.0}, "forward at 400 °C": {"log10_per_second": {"HSE06": 1.1, "HISS": 0.8, "r²SCAN": 1.2, "RPBE": 1.1}, "spread_in_decades": 0.4, "rate_over_that_with_D_for_every_moving_H": 2.4}}, "electrons_in_HSE06": {"gap of Al₀.₂₅Ga₀.₇₅N, eV": 3.71, "start": {"iao_charges": {"H286": 0.3, "N1": -0.82, "O254": -0.89}}, "top": {"iao_charges": {"H286": 0.35, "N1": -0.88, "O254": -0.82}}, "end": {"iao_charges": {"H286": 0.38, "N1": -0.91, "O254": -0.78}, "localised orbitals over the valence edge of Al₀.₂₅Ga₀.₇₅N": [{"eV": 0.17, "spin": "both", "filling": 1.0, "largest_shares": {"N1": 0.47}}]}}, "ends_in_HSE06": {"start": [{"atom": "H286", "bonds_angstrom": {"N1": 1.019}}, {"atom": "N1", "bonds_angstrom": {"H286": 1.019, "Ga16": 1.96, "Ga17": 1.963, "Ga28": 1.975}, "bond_angles_degrees": [106.1, 106.7, 106.7, 111.1, 112.4, 113.4]}, {"atom": "O254", "bonds_angstrom": {"Al188": 1.831, "Al220": 1.843, "Al248": 1.937}, "bond_angles_degrees": [105.1, 115.8, 124.3]}], "end": [{"atom": "H286", "bonds_angstrom": {"O254": 1.007}}, {"atom": "N1", "bonds_angstrom": {"Ga17": 1.895, "Ga16": 1.897, "Ga28": 1.922}, "bond_angles_degrees": [109.0, 109.6, 111.6]}, {"atom": "O254", "bonds_angstrom": {"H286": 1.007, "Al188": 1.869, "Al220": 1.895}, "bond_angles_degrees": [107.0, 107.2, 124.7]}]}, "near_atoms_in_HSE06_angstrom": {"start": {"H286": [-0.71, 0.67, 0.3], "O254": [0.86, -0.89, -1.38], "N1": [-0.71, 0.69, 1.32], "Al220": [0.19, -2.49, -0.77], "Ga17": [1.12, 1.19, 1.84], "Al188": [2.45, -0.17, -0.85], "Ga16": [-1.14, -1.12, 1.93], "N5": [0.18, -2.37, 1.18], "N2": [2.43, -0.11, 1.14], "O210": [-2.92, -0.01, -1.11], "Ga28": [-2.07, 2.01, 1.87], "O190": [-0.18, 2.99, -1.18], "O243": [2.68, 1.66, -0.97], "O193": [-0.92, -1.09, -3.21], "N3": [1.47, 3.01, 1.24], "N15": [-2.99, -1.54, 1.45], "O242": [1.76, -3.42, -1.05], "O221": [2.67, -0.02, -2.93], "Al248": [0.8, -0.63, -3.3], "O249": [3.7, -1.48, -1.21], "N32": [1.09, 1.18, 3.82], "O282": [-0.17, -3.58, -2.44], "Al173": [2.54, 1.69, -3.58], "N43": [-2.03, 1.98, 3.83], "O281": [1.28, -2.21, -4.04], "O263": [0.79, 0.79, -4.4]}, "top, those over 0.1 Å from the start": {"H286": [0.0, 0.0, 0.0], "O254": [0.62, -0.62, -0.77], "N1": [-0.59, 0.59, 1.21], "Al220": [0.15, -2.4, -0.58], "Al188": [2.39, -0.12, -0.7], "N5": [0.2, -2.41, 1.31], "N2": [2.49, -0.09, 1.22], "Ga28": [-1.93, 1.91, 1.79], "O193": [-0.79, -1.07, -3.11], "O242": [1.69, -3.22, -1.08], "O221": [2.44, -0.06, -2.95], "Al248": [0.81, -0.61, -3.73], "O249": [3.63, -1.4, -1.21], "O282": [-0.2, -3.65, -2.51], "Al173": [2.73, 1.74, -3.37], "O281": [1.24, -2.28, -4.13], "O263": [0.7, 0.63, -4.85]}, "end, those over 0.1 Å from the start": {"H286": [0.12, -0.17, -0.32], "O254": [0.7, -0.75, -0.91], "N1": [-0.64, 0.62, 1.26], "Al220": [0.15, -2.54, -0.66], "Al188": [2.46, -0.14, -0.73], "Ga28": [-1.95, 1.91, 1.83], "O193": [-0.81, -1.09, -3.12], "O242": [1.76, -3.29, -1.07], "O221": [2.46, -0.06, -2.94], "Al248": [0.8, -0.62, -3.7], "Al173": [2.73, 1.74, -3.38], "O281": [1.26, -2.28, -4.11], "O263": [0.71, 0.63, -4.82]}}, "other_routes_in_r²SCAN": ["Its end relaxed to the start's bonds, or most of the way."], "run_times": ["r²SCAN relaxation in our DFT code (285 atoms): 55 s on 16 vCPUs (AMD EPYC).", "r²SCAN single point with a search for lower states in our DFT code, 4 runs (285 atoms): 111 to 430 s each on 16 vCPUs (AMD EPYC, Intel Xeon).", "sketches of the reaction's routes from a model of springs, 2 runs: 6 to 7 s each on 2 vCPUs (AMD EPYC).", "searches for saddles and their ends with a learned potential, and not DFT, 2 runs (285 atoms): 14 to 15 s each on one shared H100.", "r²SCAN single point in our DFT code, 9 runs (285 atoms): 50 to 152 s each on 16 vCPUs (AMD EPYC, Intel Xeon, Intel Xeon 6975P-C).", "r²SCAN relaxation of a reaction's end in our DFT code, 16 runs (285 atoms): 41 to 246 s each on 16 vCPUs (AMD EPYC, AMD EPYC 9755, AMD EPYC 9R45, Intel Xeon, Intel Xeon 6975P-C).", "r²SCAN elastic band in our DFT code, 3 runs (285 atoms): 747 to 1,094 s each on 16 vCPUs (AMD EPYC, Intel Xeon).", "HSE06 relaxation in our DFT code (285 atoms): 322 s on 16 vCPUs (AMD EPYC).", "HSE06 single point with a search for lower states in our DFT code (285 atoms): 36 s on one H200.", "HSE06 relaxation of a reaction's end in our DFT code, 2 runs (285 atoms): 219 to 383 s each on 16 vCPUs (AMD EPYC).", "HSE06 elastic band in our DFT code (285 atoms): 81 s on one H100.", "HSE06 single point with a search for lower states in our DFT code, 3 runs (285 atoms): 688 to 1,093 s each on 32 vCPUs (AMD EPYC, Intel Xeon).", "HISS single point with a search for lower states in our DFT code, 3 runs (285 atoms): 755 to 1,804 s each on 32 vCPUs (AMD EPYC, Intel Xeon).", "HISS single point with a search for lower states in our DFT code (285 atoms): 59 s on one H200.", "RPBE single point with a search for lower states in our DFT code, 4 runs (285 atoms): 128 to 358 s each on 16 vCPUs (AMD EPYC, Intel Xeon).", "r²SCAN displacements of hydrogen in our DFT code, 3 runs (285 atoms): 244 to 937 s each on 16 vCPUs (Intel Xeon).", "search of the reaction's routes with the learned potential PET-MAD (285 atoms): 936 s on 16 vCPUs (Intel Xeon)."]}